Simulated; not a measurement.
{"formula": "CaRuGe2", "space_group": "P2_1/m", "property": "orbital make-up of the electronic states", "method": {"name": "r²SCAN, with Löwdin's projections of the states", "program": "our DFT code", "known_error": "In our tests on 61 crystals, our DFT code and VASP agreed within 0.05 eV on a centre and 1 point on a share nine times in ten, but another choice of orbitals often changes a share by 10 to 60% of itself, and typically moves a centre by 0.1 eV, or by 0.3 for an early metal's d and 0.7 for a metal's p."}, "notes": ["Our DFT code projects the states on free atoms' orbitals, made orthogonal by Löwdin's method, and our own script averages over energy, so counts and shares are approximate.", "A shell's centre is the mean energy of the middle 80% of its filled states, over all its element's atoms, and its marks are the means around their 10% and 90% points. Its count includes its share of the bonds, so a formally empty shell has one too.", "Energies are from the Fermi level, and states are counted down to −12 eV, or −17 for Ge 4s and Ge 4p. A shell may have gaps between its marks, so its centre is a mean and needn't be a level. Weight in a distant band can pull a mark far out, and the centre too.", "Densities of states are of both spins, and are converged to about 5%, except beside narrow peaks and in dips. Those at the Fermi level are averaged over about 0.1 eV, so beside a steep edge they take in its tail.", "The rest of the states lies in shells that aren't named, such as most elements' outer s, or in no orbital, as between the atoms. Most metals' empty p shells aren't projected on, so their neighbours' counts and shares take in part of that weight.", "The empty d shell of Ca is projected on for the shares, and not for the counts.", "The d shell of Ca is wide enough to take in part of the neighbours' states, so its weight at the Fermi level can be too high."], "structure": {"cell": {"a": 4.625, "b": 4.142, "c": 8.46, "beta": 102.54}, "sites": [["Ca", "2e", 0.083, 0.25, 0.2016], ["Ru", "2e", 0.3781, 0.25, 0.6146], ["Ge", "2e", 0.4645, 0.25, 0.9062], ["Ge", "2e", 0.8242, 0.25, 0.5128]], "relaxed_in": "r²SCAN", "starting_structure": "a calculated one from the Alexandria database"}, "values": {"filled_shells": {"Ru 4d": {"electrons_per_atom": 7.6, "centre_eV": -2.4, "lower_mark_eV": -5.0, "upper_mark_eV": -0.7}, "Ge 4s": {"electrons_per_atom": 1.4, "centre_eV": -9.02, "lower_mark_eV": -11.0, "upper_mark_eV": -4.6}, "Ge 4p": {"electrons_per_atom": 3.0, "centre_eV": -3.24, "lower_mark_eV": -6.8, "upper_mark_eV": -0.9}}, "states_at_the_fermi_level_per_eV_per_atom": 0.41, "mean_states_per_eV_per_atom_in_ranges_from_the_fermi_level": {"−1.5 to 0 eV": 0.59, "−0.3 to 0 eV": 0.45, "0 to 0.3 eV": 0.4, "0 to 1.5 eV": 0.39}, "shares_at_the_fermi_level_percent": {"Ru 4d": 42, "Ge 4p": 29, "Ca 3d": 18, "Ge 4s": 5, "the rest": 6}, "states_at_the_fermi_level_per_eV_per_atom_of_its_element": {"Ca 3d": 0.3, "Ru 4d": 0.69, "Ge 4s": 0.039, "Ge 4p": 0.24}}, "ground_state": {"method": "r²SCAN", "program": "our DFT code", "energy_above_hull_meV_per_atom": 30, "magnetic_order": "none"}, "notes_on_the_results": {"notes": ["Within 1.5 eV of the Fermi level the density of states, per eV and atom and averaged over about 0.1 eV, is highest (0.80) at the lower end of that range. Within 1.5 eV of the Fermi level it is lowest (0.28) at +0.45 eV."]}, "run_times": {"this_property": ["Our DFT code, r²SCAN single point with density of states, 2 runs (8 atoms, 360 k-points, 1,920-point k-mesh for the density of states): 27 to 31 s each on 16 vCPUs (AMD EPYC).", "Of these, the runs added for the analysis of the shells (methods run: r²SCAN) used 7.2 vCPU-minutes.", "Of these, the runs added for the analysis of the Fermi level (methods run: r²SCAN) used 8.3 vCPU-minutes.", "A calculation may also rest on runs that weren't added for it."]}}